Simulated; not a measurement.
{"material": "amorphous SiO₂/largely crystalline HfO₂ with an oxide layer of 75% Sn and 25% Ti", "family": "dipole layers between amorphous silica and largely crystalline hafnia", "design": {"dopant": "Ti", "codopant": "Sn", "share": 75}, "added_cations_1e14_per_cm2": {"Sn": 5.44, "Ti": 1.81}, "method": "Learned potentials made this structure. NEP89 quenched the two films, and PET-MAD relaxed them, and then, with every mass set to 25 u, melted the middle of the stack at 5000 K, held it at 3200 K for 4.5 ps, cooled it to 1400 K in 9 ps and then to 100 K, and relaxed it. r²SCAN at 500 eV (PAW, Γ point, dipole correction) then relaxed it for up to 12 steps, towards 0.12 eV/Å. Atoms tagged 0 stayed where the potentials put them, and those tagged 2 moved as one body. The undoped stacks' and crystalline oxides' values were calculated beforehand in the DFT code, with the same PAW files. A threshold shift is the vacuum step of a blank, which is the same stack with a layer of HfO₂, less this stack's.", "check_against_measurements": "This method missed its check: for six elements, differences between mean shifts were 0.32 V off, where 0.25 was allowed and predicting no change gives 0.44. That supports a large change's direction, and not its size. The other quantities are unchecked. No measured shift was compared for Sn. Measured with Ti alone, in other stacks: about +0.25 V for 1 nm of its oxide (Maeng et al., Applied Physics Letters 96, 082905, 2010).", "limits": "There is no silicon channel, gate metal or fixed charge, and the layer was put at the interface by hand. The potentials have no explicit long-range electrostatics. PET-MAD's energies favour large dipoles more than r²SCAN's do, so it probably exaggerates differences between layers. The slab's free faces can set its gap. The melt's height is fixed by an assumed volume for each oxide, which the added thickness mostly repeats.", "note": "This is one small glass. Its step scatters from glass to glass by 0.6 to 1.2 V, depending on the layer, so only the mean of many is a prediction. A state's shares are as the DFT code divides it among the atoms, and another division would give other shares.", "zero_of_the_shifts": "The blank only adds HfO₂ to HfO₂, which should shift nothing, yet its vacuum step lies 0.26 ± 0.05 V from that of the stack with no layer, for an unknown cause. So the zero of these shifts is unsure by about that much, and those from the blank were mostly more negative than the measured ones. This layer's mean shift is negative from the blank and positive from the stack with no layer, so the calculation doesn't show which way it moves a threshold.", "threshold_shift_of_all_cells_V": {"mean": -0.177, "standard_error": 0.064, "cells": 120, "mean_from_the_stack_with_no_layer": 0.059}, "r2SCAN": {"vacuum_step_hafnia_less_silica_eV": -0.862, "slab_gap_eV": 2.076, "highest_filled_state_shares": {"O": 0.96, "Si": 0.0, "Hf": 0.04, "Ti": 0.0, "Sn": 0.0}, "lowest_empty_state_shares": {"O": 0.52, "Si": 0.03, "Hf": 0.05, "Ti": 0.01, "Sn": 0.39}, "threshold_shift_V": -0.658, "largest_force_left_eV_per_angstrom": 1.753, "dopants": {"Sn": {"effective_coordination_number": 4.88, "oxygen_bond_angstrom": 2.026, "share_of_its_oxygens_on_Si": 0.46, "share_of_its_oxygens_on_Hf": 0.54}, "Ti": {"effective_coordination_number": 3.97, "oxygen_bond_angstrom": 1.855, "share_of_its_oxygens_on_Si": 0.12, "share_of_its_oxygens_on_Hf": 0.5}}, "Si_O_Si_bridges": 41, "oxygens_on_one_Si": 14, "O_O_bonds": 0}, "structure_from_the_learned_potentials": {"cell_angstrom": [10.5, 10.5, 29.0], "elements": "O Si O Si O O O Si O O Si Si O O Si Si O Si O Si O O O O O O Si O O Si Si O Si O O O O O O O O O Si O Si Si Si Si O O O O O O O O Si Si O O O O Si Si O O Si O O O O Si O O Hf O Hf O O O O O O O Hf Hf O Hf O O O O O O O O O O O Hf O Hf O O O Hf Hf O Hf O Hf O O O O Hf O O O O O Hf Hf Hf O Hf O Hf O O O O O Hf Hf O Hf Hf Hf O Hf O Hf O O Ti O O O O Sn O O O O O O O O Sn Sn Sn Sn O Sn Ti O O", "tags": "100110101110011100010110001110011100100000011001011110001000101100111110121121111111111222122111222222212111222122212121222111112221211222211122111111111111111111111111", "positions_angstrom": [[6.033, 1.725, 12.395], [8.084, 5.656, 6.48], [2.458, 1.23, 7.676], [2.124, 2.17, 10.918], [4.055, 6.162, 9.828], [4.621, 7.228, 5.385], [2.331, 3.214, 9.701], [8.967, 0.831, 7.064], [3.944, 7.662, 11.984], [5.861, 8.18, 10.324], [2.174, 4.136, 13.02], [7.81, 8.662, 6.682], [7.625, 8.585, 8.315], [8.365, 7.184, 10.458], [3.143, 6.525, 11.128], [6.697, 9.256, 9.467], [8.011, 5.58, 8.109], [2.859, 3.557, 5.647], [8.404, 7.239, 6.153], [0.536, 9.343, 17.607], [5.014, 1.647, 7.123], [7.869, 1.458, 14.53], [3.614, 1.93, 11.431], [6.356, 9.006, 6.05], [0.539, 3.223, 7.845], [4.599, 8.04, 7.849], [5.101, 1.345, 11.171], [8.793, 4.907, 10.582], [6.004, 8.796, 12.985], [5.016, 5.669, 5.799], [3.93, 6.607, 8.275], [7.514, 10.138, 10.606], [1.231, 7.395, 9.094], [2.831, 5.243, 12.03], [9.648, 1.973, 6.116], [4.716, 5.544, 7.377], [1.328, 0.934, 10.212], [10.43, 6.488, 8.833], [6.643, 5.344, 5.715], [5.637, 10.237, 8.638], [2.336, 6.854, 8.033], [2.965, 3.714, 7.259], [6.07, 1.26, 8.27], [6.802, 5.951, 12.422], [5.108, 8.763, 11.641], [10.417, 3.417, 6.326], [4.815, 8.59, 6.319], [9.071, 2.074, 13.594], [9.85, 0.458, 8.359], [1.949, 8.534, 17.639], [8.754, 9.258, 12.975], [1.531, 3.009, 16.552], [1.753, 7.148, 10.602], [3.967, 4.629, 5.052], [7.546, 1.38, 7.623], [0.984, 8.976, 8.924], [8.77, 10.23, 11.676], [3.644, 0.997, 6.534], [3.87, 9.921, 6.104], [9.304, 4.615, 6.095], [1.43, 2.972, 12.142], [1.226, 3.705, 5.344], [8.937, 6.049, 9.379], [8.271, 6.053, 11.695], [8.76, 9.914, 6.277], [3.258, 1.998, 5.288], [0.317, 10.328, 9.521], [4.691, 10.253, 11.231], [5.732, 1.93, 9.739], [0.473, 9.45, 15.969], [9.054, 1.248, 12.184], [2.073, 2.758, 8.211], [9.096, 1.036, 16.816], [3.233, 9.06, 22.126], [5.204, 6.619, 16.957], [6.796, 7.601, 18.056], [1.481, 7.946, 22.411], [1.44, 2.17, 20.364], [8.624, 0.061, 19.798], [5.817, 0.686, 15.542], [4.205, 1.906, 17.735], [5.168, 4.995, 20.141], [2.242, 6.276, 16.109], [1.03, 5.259, 19.909], [3.232, 1.676, 19.616], [2.973, 5.365, 20.088], [3.311, 10.046, 15.59], [10.231, 0.033, 23.514], [8.48, 4.131, 23.94], [4.979, 4.13, 23.948], [0.715, 0.191, 18.473], [8.483, 1.325, 23.889], [1.483, 9.385, 23.938], [6.989, 2.692, 18.295], [3.331, 3.712, 14.065], [4.464, 8.467, 17.346], [10.23, 9.06, 22.125], [8.48, 9.382, 23.94], [4.98, 6.573, 23.891], [3.232, 5.28, 23.516], [10.228, 1.283, 21.93], [3.233, 0.03, 23.517], [1.478, 6.574, 23.883], [9.885, 8.319, 18.156], [1.477, 1.326, 23.887], [10.132, 1.374, 19.738], [10.118, 6.68, 19.75], [9.297, 3.981, 16.04], [6.731, 0.031, 23.517], [3.233, 3.811, 22.125], [8.479, 2.695, 22.414], [8.438, 2.525, 20.329], [6.727, 3.812, 22.127], [3.233, 1.284, 21.934], [4.981, 9.381, 23.944], [2.698, 4.424, 15.858], [6.726, 6.534, 21.934], [3.646, 6.42, 18.548], [6.728, 9.062, 22.124], [8.413, 5.236, 20.129], [10.23, 6.533, 21.93], [8.48, 7.946, 22.414], [6.729, 5.28, 23.518], [3.343, 8.356, 19.208], [3.178, 3.678, 19.099], [7.023, 1.129, 19.689], [8.247, 9.078, 15.722], [4.574, 0.054, 17.0], [1.484, 4.132, 23.94], [3.232, 6.534, 21.933], [4.984, 1.324, 23.893], [9.365, 5.882, 17.941], [8.482, 6.572, 23.884], [2.475, 8.248, 15.557], [6.712, 6.484, 19.86], [10.232, 3.809, 22.125], [4.981, 7.944, 22.415], [1.482, 2.695, 22.413], [10.232, 5.28, 23.513], [8.409, 7.696, 20.372], [5.187, 3.713, 18.49], [6.602, 5.201, 18.073], [4.98, 2.693, 22.417], [6.729, 1.286, 21.933], [9.347, 6.364, 12.863], [7.614, 0.29, 16.236], [8.769, 3.65, 13.296], [3.719, 10.311, 19.088], [6.908, 6.554, 15.611], [5.094, 2.222, 20.243], [8.471, 4.104, 18.49], [9.68, 6.861, 15.38], [10.009, 2.866, 18.33], [4.429, 7.084, 15.005], [5.043, 7.864, 20.319], [1.112, 4.757, 14.098], [1.342, 8.202, 13.916], [10.014, 9.764, 10.778], [6.599, 0.084, 17.868], [9.668, 5.076, 14.378], [9.975, 8.615, 14.368], [5.97, 2.412, 14.306], [6.06, 7.074, 13.891], [4.516, 4.615, 16.724], [8.439, 7.391, 16.931], [10.321, 2.472, 16.345], [1.606, 7.826, 20.248], [10.389, 1.938, 14.527]]}, "structure_after_r2SCAN": {"cell_angstrom": [10.5, 10.5, 29.0], "elements": "O Si O Si O O O Si O O Si Si O O Si Si O Si O Si O O O O O O Si O O Si Si O Si O O O O O O O O O Si O Si Si Si Si O O O O O O O O Si Si O O O O Si Si O O Si O O O O Si O O Hf O Hf O O O O O O O Hf Hf O Hf O O O O O O O O O O O Hf O Hf O O O Hf Hf O Hf O Hf O O O O Hf O O O O O Hf Hf Hf O Hf O Hf O O O O O Hf Hf O Hf Hf Hf O Hf O Hf O O Ti O O O O Sn O O O O O O O O Sn Sn Sn Sn O Sn Ti O O", "tags": "100110101110011100010110001110011100100000011001011110001000101100111110121121111111111222122111222222212111222122212121222111112221211222211122111111111111111111111111", "positions_angstrom": [[5.783, 2.073, 12.384], [8.084, 5.656, 6.48], [2.458, 1.23, 7.676], [2.077, 2.176, 10.858], [4.038, 6.123, 9.833], [4.621, 7.228, 5.385], [2.345, 3.252, 9.691], [8.967, 0.831, 7.064], [3.871, 7.738, 11.926], [5.813, 8.146, 10.297], [2.356, 3.98, 13.048], [7.81, 8.662, 6.682], [7.625, 8.585, 8.315], [8.47, 7.198, 10.458], [3.164, 6.476, 11.167], [6.656, 9.21, 9.437], [8.011, 5.58, 8.109], [2.859, 3.557, 5.647], [8.404, 7.239, 6.153], [0.374, 8.994, 17.149], [5.014, 1.647, 7.123], [7.405, 2.072, 14.536], [3.533, 1.81, 11.351], [6.356, 9.006, 6.05], [0.539, 3.223, 7.845], [4.599, 8.04, 7.849], [5.068, 1.388, 11.129], [8.87, 4.903, 10.548], [6.044, 8.836, 12.945], [5.016, 5.669, 5.799], [3.93, 6.607, 8.275], [7.513, 10.035, 10.543], [1.239, 7.374, 9.115], [3.057, 5.167, 12.192], [9.648, 1.973, 6.116], [4.716, 5.544, 7.377], [1.279, 0.98, 10.136], [10.43, 6.488, 8.833], [6.643, 5.344, 5.715], [5.637, 10.237, 8.638], [2.336, 6.854, 8.033], [2.965, 3.714, 7.259], [6.07, 1.26, 8.27], [7.069, 6.066, 12.502], [5.116, 8.749, 11.635], [10.417, 3.417, 6.326], [4.815, 8.59, 6.319], [8.702, 2.152, 13.467], [9.85, 0.458, 8.359], [1.74, 8.086, 17.184], [8.788, 9.123, 12.92], [1.413, 2.27, 16.238], [1.72, 6.992, 10.628], [3.967, 4.629, 5.052], [7.546, 1.38, 7.623], [0.984, 8.976, 8.924], [8.688, 10.146, 11.656], [3.644, 0.997, 6.534], [3.87, 9.921, 6.104], [9.304, 4.615, 6.095], [1.473, 2.976, 12.126], [1.226, 3.705, 5.344], [8.953, 6.048, 9.356], [8.463, 6.059, 11.685], [8.76, 9.914, 6.277], [3.258, 1.998, 5.288], [0.294, 10.322, 9.51], [4.829, 10.295, 11.284], [5.76, 1.94, 9.74], [0.16, 9.268, 15.549], [8.519, 1.169, 12.183], [2.073, 2.758, 8.211], [8.793, 0.538, 16.423], [3.066, 8.663, 21.803], [5.053, 6.199, 16.644], [6.575, 7.24, 17.795], [1.314, 7.549, 22.088], [1.275, 1.864, 20.001], [8.442, -0.347, 19.357], [5.416, 0.632, 15.17], [3.99, 1.564, 17.377], [5.0, 4.547, 19.867], [2.867, 5.736, 15.964], [0.902, 4.862, 19.566], [3.02, 1.342, 19.226], [2.828, 4.946, 19.791], [3.158, 9.712, 15.258], [10.065, -0.364, 23.191], [8.314, 3.734, 23.617], [4.812, 3.733, 23.625], [0.55, -0.162, 18.048], [8.316, 0.928, 23.566], [1.317, 8.988, 23.615], [6.898, 2.286, 17.987], [3.499, 3.139, 14.077], [4.27, 8.095, 17.066], [10.064, 8.664, 21.802], [8.313, 8.986, 23.617], [4.814, 6.176, 23.568], [3.066, 4.883, 23.193], [10.062, 0.886, 21.606], [3.066, -0.367, 23.194], [1.311, 6.178, 23.56], [9.701, 8.047, 17.798], [1.31, 0.929, 23.564], [9.976, 0.926, 19.441], [9.977, 6.294, 19.467], [9.348, 3.63, 15.888], [6.565, -0.366, 23.193], [3.067, 3.414, 21.802], [8.313, 2.298, 22.091], [8.306, 2.082, 20.026], [6.56, 3.415, 21.804], [3.066, 0.887, 21.611], [4.815, 8.984, 23.62], [2.746, 3.777, 16.09], [6.559, 6.137, 21.611], [3.575, 5.998, 18.283], [6.562, 8.665, 21.801], [8.3, 4.82, 19.785], [10.064, 6.136, 21.607], [8.313, 7.549, 22.091], [6.563, 4.883, 23.195], [3.175, 7.955, 18.897], [2.99, 3.404, 18.455], [6.898, 0.751, 19.43], [7.593, 8.619, 15.326], [4.323, -0.293, 16.739], [1.317, 3.736, 23.617], [3.066, 6.137, 21.61], [4.818, 0.927, 23.57], [9.264, 5.566, 17.642], [8.316, 6.175, 23.561], [2.718, 7.809, 15.299], [6.613, 6.108, 19.567], [10.066, 3.412, 21.802], [4.814, 7.547, 22.092], [1.316, 2.298, 22.09], [10.065, 4.884, 23.19], [8.258, 7.312, 20.035], [5.142, 3.304, 18.258], [6.48, 4.815, 17.819], [4.814, 2.296, 22.094], [6.563, 0.889, 21.61], [9.695, 6.299, 12.762], [7.273, -0.034, 15.872], [8.914, 3.718, 13.031], [3.405, 9.958, 18.727], [6.977, 6.062, 15.462], [4.891, 1.85, 19.874], [8.376, 3.77, 18.111], [9.695, 6.637, 15.274], [9.807, 2.389, 18.003], [4.644, 7.058, 14.777], [4.844, 7.495, 20.002], [1.372, 4.432, 14.264], [1.526, 7.621, 13.721], [10.047, 9.868, 10.846], [6.324, -0.272, 17.431], [9.819, 4.857, 14.36], [10.16, 8.116, 13.945], [5.36, 2.329, 14.218], [6.448, 7.24, 13.979], [4.802, 3.913, 16.177], [8.258, 7.106, 16.713], [10.174, 1.947, 16.086], [1.424, 7.443, 19.894], [10.014, 1.633, 14.268]]}, "run_times": ["melt and quench of 2 cells with the learned potential PET-MAD, 64 runs (168 atoms): 2,033 to 5,583 s each on 4 vCPUs (AMD EPYC, Intel Xeon).", "r²SCAN relaxation, 127 runs (168 atoms): 109 to 1,089 s each on 16 vCPUs (AMD EPYC, Intel Xeon).", "HSE06 single point, 3 runs (168 atoms): 490 to 1,494 s each on 16 vCPUs (AMD EPYC, Intel Xeon)."]}